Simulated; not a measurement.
{"material": "amorphous Ti₀.₇Zn₀.₃O₁.₂₄N₀.₃₁ on GaN", "family": "amorphous insulators on GaN and silicon carbide", "design": {"channel": "GaN", "host": "Ti", "guest": "Zn", "share": 0.3, "nitrogen": 0.2}, "what": "one cell of amorphous Ti₀.₇Zn₀.₃O₁.₂₄N₀.₃₁", "formula": "Ti31Zn13N14O54", "method": "Quenched from the melt with the learned potential PET-MAD, which also gave the vibrations, and relaxed with its cell in r²SCAN (our DFT code). The gap with vibrations is from one snapshot, so its difference from the gap at rest is noisy. A gap is at Γ. It passes over one filled level for every 20 anions, and up to as many empty ones that are spread over fewer than ten atoms. The optical permittivity is from r²SCAN in VASP.", "check_against_measurements": {"summary": "Barriers for holes were compared with 18 photoemission values from three groups, mostly of simple oxides on GaN. A change of insulator within one group's values was 0.63 eV off, against 1.03 eV for predicting no change, but among the metal oxides alone it was hardly better than predicting no change. Barriers for electrons failed the same check (1.6 eV off, no better than no change), and oxynitrides, the interface's own dipole and the other properties are unchecked.", "properties": {"barrier for holes": {"bar": "missed, with an error in a change of 0.63 eV, where 0.5 was allowed and predicting no change gives 1.03", "least_change_taken_as_resolved": "0.65 eV"}}, "failed": {"barrier for electrons": "an error in a change of 1.63 eV, against a bar of 0.50 and 1.60 for predicting no change"}}, "known_limit": "Against 12 measured cases on GaN and SiC, ten of this method's conduction edges were within about 0.8 eV, as often high as low. MgO's was about 3 eV too low, and that of an oxide of Al and Ti 1.5 eV too high. So a change in the barrier for electrons between insulators was no better than predicting none.", "caveats": ["By our own rule, a cell is partly crystallised if its cations' strongest Bragg peak is over half a perfect crystal's. Glassy ones have 0.15 to 0.4 of it, and some lie between.", "The hybrid's gaps of these glasses can miss those of real films by about 2 eV either way. Silica's is 9.9 eV against a measured 8.9 (Afanas'ev and Stesmans, 2000), and MgO's barriers on GaN are 2.3 eV for holes and 0.1 for electrons, against a measured 1.2 and 2.8 (Supardan and colleagues, 2019)."], "quench_ps": 14.4, "partly_crystallised": false, "gap_ev": {"r2scan": 2.674, "hse06": 3.648, "dielectric_dependent_pbe0": 3.82, "dielectric_dependent_pbe0_with_vibrations": 3.53}, "cations": {"Ti": {"anions_around": 5.161, "median_bond_angstrom": 1.927}, "Zn": {"anions_around": 3.923, "median_bond_angstrom": 1.985}}, "largest_force_left_ev_angstrom": 0.059, "structure_from_learned_potential": {"lattice_angstrom": [[11.177, 0.0, 0.0], [0.0, 11.177, 0.0], [0.0, 0.0, 11.177]], "sites_fractional": [["N", 0.806, 0.1288, 0.7369], ["O", 0.6059, 0.0405, 0.9888], ["Zn", 0.0105, 0.2458, 0.2025], ["Ti", 0.9329, 0.7621, 0.2385], ["Ti", 0.4405, 0.2574, 0.7565], ["O", 0.3848, 0.3897, 0.6687], ["N", 0.6151, 0.5304, 0.0099], ["Ti", 0.3705, 0.8172, 0.2129], ["Ti", 0.0012, 0.4212, 0.5246], ["O", 0.499, 0.5839, 0.7602], ["Ti", 0.7555, 0.0364, 0.6031], ["O", 0.9574, 0.8525, 0.3777], ["Zn", 0.619, 0.588, 0.2985], ["Ti", 0.2818, 0.2946, 0.9837], ["Ti", 0.4292, 0.0076, 0.6376], ["Ti", 0.1057, 0.4973, 0.1658], ["Zn", 0.5113, 0.1231, 0.1067], ["O", 0.2036, 0.5, 0.3043], ["Ti", 0.2692, 0.8362, 0.9304], ["O", 0.0026, 0.6085, 0.7789], ["O", 0.6279, 0.4802, 0.5532], ["O", 0.2772, 0.6319, 0.7274], ["Zn", 0.9493, 0.4493, 0.9877], ["Ti", 0.4776, 0.458, 0.5429], ["O", 0.2998, 0.1473, 0.6692], ["O", 0.469, 0.0875, 0.7939], ["O", 0.1097, 0.0436, 0.4987], ["Ti", 0.6402, 0.1135, 0.8287], ["O", 0.4503, 0.3959, 0.1761], ["O", 0.0628, 0.0395, 0.7414], ["O", 0.3709, 0.0598, 0.4862], ["N", 0.43, 0.3403, 0.9048], ["O", 0.9852, 0.608, 0.259], ["O", 0.1964, 0.204, 0.8758], ["Zn", 0.8616, 0.5477, 0.7094], ["Zn", 0.6011, 0.3514, 0.9858], ["Ti", 0.6372, 0.834, 0.2685], ["O", 0.2067, 0.3723, 0.1047], ["O", 0.1121, 0.5559, 0.5559], ["N", 0.6184, 0.7179, 0.4114], ["N", 0.5375, 0.8486, 0.1289], ["Ti", 0.0079, 0.7177, 0.9624], ["O", 0.4357, 0.819, 0.8922], ["O", 0.2835, 0.7787, 0.0826], ["N", 0.6783, 0.745, 0.9174], ["O", 0.6667, 0.9427, 0.7905], ["Zn", 0.0502, 0.9861, 0.0704], ["Ti", 0.5197, 0.0564, 0.4026], ["O", 0.6871, 0.9877, 0.3102], ["O", 0.3423, 0.1664, 0.0747], ["Zn", 0.7239, 0.6231, 0.5208], ["O", 0.356, 0.5705, 0.968], ["O", 0.4537, 0.1389, 0.2748], ["O", 0.9242, 0.0606, 0.9634], ["O", 0.7371, 0.4524, 0.806], ["Ti", 0.9204, 0.0095, 0.8112], ["Ti", 0.7812, 0.1174, 0.3399], ["N", 0.0029, 0.819, 0.0962], ["Ti", 0.2699, 0.1163, 0.22], ["O", 0.45, 0.8365, 0.598], ["N", 0.7637, 0.7361, 0.2034], ["Ti", 0.5716, 0.8735, 0.9665], ["N", 0.964, 0.4036, 0.1582], ["O", 0.0896, 0.5853, 0.029], ["O", 0.1418, 0.7618, 0.8635], ["N", 0.7365, 0.6689, 0.6931], ["O", 0.9084, 0.8399, 0.8596], ["O", 0.2906, 0.961, 0.229], ["O", 0.5969, 0.2575, 0.7287], ["O", 0.8781, 0.5405, 0.4616], ["Ti", 0.8112, 0.3013, 0.7936], ["Ti", 0.4579, 0.7524, 0.457], ["Ti", 0.7718, 0.8125, 0.7679], ["Ti", 0.5874, 0.329, 0.2766], ["N", 0.8567, 0.9078, 0.6394], ["O", 0.8595, 0.0764, 0.4759], ["Ti", 0.4612, 0.5354, 0.0871], ["Zn", 0.3197, 0.3747, 0.301], ["O", 0.1193, 0.2929, 0.5831], ["Ti", 0.3403, 0.4988, 0.8203], ["O", 0.1127, 0.1156, 0.1691], ["Ti", 0.213, 0.0545, 0.7982], ["O", 0.956, 0.3295, 0.866], ["O", 0.2046, 0.4241, 0.8482], ["O", 0.864, 0.145, 0.2052], ["Ti", 0.726, 0.655, 0.0523], ["Zn", 0.2279, 0.6098, 0.4318], ["O", 0.0825, 0.8016, 0.5967], ["Ti", 0.2092, 0.1646, 0.514], ["O", 0.2017, 0.9817, 0.9553], ["N", 0.7198, 0.2399, 0.9212], ["Zn", 0.7947, 0.1582, 0.0502], ["O", 0.9037, 0.3883, 0.6447], ["O", 0.2978, 0.9243, 0.7495], ["O", 0.2378, 0.2212, 0.3566], ["O", 0.4726, 0.6409, 0.2084], ["Ti", 0.9938, 0.9174, 0.5233], ["O", 0.3991, 0.5995, 0.5039], ["O", 0.4628, 0.3689, 0.4052], ["O", 0.8665, 0.6083, 0.986], ["Ti", 0.644, 0.5882, 0.8233], ["Ti", 0.8753, 0.4702, 0.306], ["Ti", 0.1192, 0.669, 0.6887], ["O", 0.629, 0.2489, 0.1387], ["O", 0.3133, 0.7475, 0.3553], ["O", 0.4842, 0.8945, 0.3533], ["Zn", 0.4154, 0.7395, 0.7333], ["O", 0.6519, 0.206, 0.3835], ["N", 0.5842, 0.0397, 0.5679], ["N", 0.708, 0.4466, 0.2764], ["O", 0.9569, 0.3421, 0.3848], ["Zn", 0.1003, 0.3152, 0.7608]]}, "structure_after_r2scan": {"lattice_angstrom": [[11.089, -0.006, 0.057], [-0.006, 11.349, -0.041], [0.057, -0.041, 11.091]], "sites_fractional": [["N", 0.8053, 0.1257, 0.7388], ["O", 0.609, 0.0416, 0.9893], ["Zn", 0.0102, 0.2508, 0.2115], ["Ti", 0.9327, 0.7621, 0.2387], ["Ti", 0.4444, 0.2568, 0.7534], ["O", 0.387, 0.3884, 0.669], ["N", 0.6198, 0.5296, 0.0101], ["Ti", 0.3676, 0.8191, 0.2096], ["Ti", 0.008, 0.4179, 0.5223], ["O", 0.502, 0.5798, 0.7571], ["Ti", 0.7569, 0.0337, 0.6024], ["O", 0.9567, 0.8517, 0.3786], ["Zn", 0.6214, 0.59, 0.3015], ["Ti", 0.281, 0.2947, 0.9851], ["Ti", 0.4276, 0.0063, 0.6402], ["Ti", 0.1055, 0.4995, 0.1651], ["Zn", 0.5119, 0.1223, 0.1076], ["O", 0.1947, 0.4953, 0.3111], ["Ti", 0.2699, 0.8428, 0.9239], ["O", 0.0035, 0.6079, 0.7807], ["O", 0.6261, 0.4831, 0.5456], ["O", 0.2784, 0.6272, 0.7299], ["Zn", 0.9486, 0.4499, 0.9855], ["Ti", 0.4744, 0.4605, 0.5404], ["O", 0.2987, 0.1487, 0.6728], ["O", 0.4717, 0.0889, 0.7933], ["O", 0.1105, 0.0412, 0.5006], ["Ti", 0.6413, 0.1126, 0.8307], ["O", 0.4531, 0.402, 0.1792], ["O", 0.0591, 0.0391, 0.7433], ["O", 0.3696, 0.0591, 0.4889], ["N", 0.4316, 0.3367, 0.9034], ["O", 0.9822, 0.6094, 0.2557], ["O", 0.1888, 0.205, 0.8816], ["Zn", 0.8647, 0.543, 0.7044], ["Zn", 0.5996, 0.3526, 0.9873], ["Ti", 0.6341, 0.8351, 0.2669], ["O", 0.2137, 0.3768, 0.1091], ["O", 0.1129, 0.5537, 0.5588], ["N", 0.6174, 0.7219, 0.4126], ["N", 0.5351, 0.8553, 0.126], ["Ti", 0.0118, 0.7153, 0.9617], ["O", 0.4393, 0.8202, 0.8858], ["O", 0.2866, 0.7807, 0.0752], ["N", 0.6789, 0.7437, 0.9162], ["O", 0.6713, 0.9419, 0.7945], ["Zn", 0.047, 0.9866, 0.0746], ["Ti", 0.5178, 0.0533, 0.401], ["O", 0.6844, 0.9867, 0.3107], ["O", 0.3415, 0.1672, 0.0739], ["Zn", 0.722, 0.6273, 0.5208], ["O", 0.3612, 0.5669, 0.9687], ["O", 0.4486, 0.131, 0.2742], ["O", 0.9194, 0.0587, 0.9682], ["O", 0.7383, 0.452, 0.8042], ["Ti", 0.9164, 0.0074, 0.8156], ["Ti", 0.7763, 0.1179, 0.3405], ["N", 0.0034, 0.8191, 0.0957], ["Ti", 0.2677, 0.1132, 0.2185], ["O", 0.4462, 0.8349, 0.6008], ["N", 0.7625, 0.7382, 0.2027], ["Ti", 0.5741, 0.8745, 0.9624], ["N", 0.9664, 0.4049, 0.1548], ["O", 0.0939, 0.5877, 0.028], ["O", 0.143, 0.7646, 0.8598], ["N", 0.7419, 0.6669, 0.6924], ["O", 0.91, 0.8396, 0.8591], ["O", 0.2837, 0.9592, 0.2262], ["O", 0.603, 0.2555, 0.727], ["O", 0.8801, 0.5389, 0.4614], ["Ti", 0.8081, 0.2995, 0.7907], ["Ti", 0.4549, 0.7546, 0.4561], ["Ti", 0.7742, 0.8103, 0.7676], ["Ti", 0.5864, 0.3323, 0.28], ["N", 0.8575, 0.9064, 0.6367], ["O", 0.8567, 0.0806, 0.476], ["Ti", 0.4652, 0.5388, 0.0899], ["Zn", 0.3136, 0.3721, 0.2974], ["O", 0.1215, 0.292, 0.583], ["Ti", 0.3425, 0.4955, 0.8212], ["O", 0.1086, 0.1188, 0.1706], ["Ti", 0.2083, 0.0592, 0.8025], ["O", 0.9533, 0.3306, 0.8629], ["O", 0.2059, 0.4216, 0.8522], ["O", 0.8609, 0.1527, 0.2079], ["Ti", 0.728, 0.6562, 0.0512], ["Zn", 0.2282, 0.6108, 0.431], ["O", 0.0881, 0.799, 0.5951], ["Ti", 0.2101, 0.1615, 0.5147], ["O", 0.1978, 0.9833, 0.9575], ["N", 0.7188, 0.2418, 0.9223], ["Zn", 0.7944, 0.164, 0.0518], ["O", 0.9066, 0.3861, 0.6415], ["O", 0.2973, 0.9309, 0.7538], ["O", 0.2364, 0.2181, 0.3572], ["O", 0.4786, 0.6488, 0.2067], ["Ti", 0.9992, 0.9127, 0.525], ["O", 0.3992, 0.6014, 0.5022], ["O", 0.4571, 0.3678, 0.405], ["O", 0.8688, 0.6074, 0.9848], ["Ti", 0.6471, 0.5865, 0.8218], ["Ti", 0.8756, 0.4723, 0.3072], ["Ti", 0.1213, 0.6672, 0.6896], ["O", 0.6258, 0.2502, 0.1419], ["O", 0.3101, 0.7461, 0.352], ["O", 0.4795, 0.893, 0.3519], ["Zn", 0.4198, 0.7317, 0.7322], ["O", 0.6447, 0.204, 0.384], ["N", 0.584, 0.0324, 0.5675], ["N", 0.708, 0.4478, 0.2786], ["O", 0.9604, 0.3432, 0.3811], ["Zn", 0.1012, 0.3157, 0.761]]}, "run_times": ["r²SCAN and HSE06 on the channel's crystal in our DFT code (4 atoms): 11 s on 16 vCPUs (Intel Xeon).", "melt, quench and vibrations of the glass with PET-MAD, 6 runs (112 atoms): 2,513 to 3,206 s each on 4 vCPUs (AMD EPYC).", "r²SCAN relaxation of the glass in our DFT code, 6 runs (112 atoms): 380 to 791 s each on 16 vCPUs (Intel Xeon).", "levels of the glass in our DFT code, once with HSE06 and twice with dielectric-dependent PBE0, 6 runs (112 atoms): 504 to 1,305 s each on 16 vCPUs (Intel Xeon).", "melt and quench of the insulator on the channel with PET-MAD, 10 runs (296 atoms): 675 to 3,005 s each on 16 vCPUs (AMD EPYC, Intel Xeon).", "r²SCAN relaxation of the stack in our DFT code, 10 runs (386 atoms): 637 to 1,239 s each on 16 vCPUs (Intel Xeon)."]}